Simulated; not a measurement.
{"series": "recombinative desorption, as the site's atoms change (reaction: I* + H* → HI(g); crystal: Ge; face: (001)-2×1; cover of the other sites: none; site: facing atoms of two dimer rows)", "what_changes": "the site's atoms", "about": "These values are gathered from the members' own records, and the series may have further members that aren't given here. A pair of members is compared in the methods that have both. The methods disagree on it if two put it in opposite orders, each by more than any stated margin, and it's otherwise too close to tell if one is within that margin. Signs are counted likewise. A percentage is null where the mean size is within the margin. Agreement between methods doesn't show that they're right.", "quantities": [{"quantity": "the largest rise on the whole way from the reactants to the products, any desorption included, in eV", "methods_and_checks": ["Plane-wave PAW DFT on slabs in the DFT code, with no zero-point terms. A learned potential proposed the structures, r²SCAN+rVV10 converged them, and any other method is a single point on those. This sort of step missed our check against measurements. Against 6 measured barriers to the desorption of H₂ from Si, Ge and diamond, and of HCl and HBr from Ge, with zero-point terms added and the lowest of our mechanisms for each, r²SCAN+rVV10 was off by 0.33 eV on average (15% of their mean size), and too high in 4. On the same structures the error was 0.34 eV (15%) in HSE06-D3(BJ), 0.43 eV (19%) in rev-vdW-DF2, 0.49 eV (21%) in RPBE. Of 8 differences over 0.3 eV between those cases, r²SCAN+rVV10 had the right sign in 8, and was off by 0.63 eV (39%) on average. Most of the references rest on desorption peaks with an assumed prefactor, and are uncertain by about 15%. The largest misses, on diamond, are each for one mechanism. RPBE has no dispersion term, so can put a state that dispersion binds, as it does a large adsorbed molecule, far too high. The methods' agreement is therefore also counted without it."], "members": [{"member": "at facing atoms of two dimer rows (Ge–I and Ge–H)", "note": "No saddle was found.", "r²SCAN+rVV10": 1.97, "HSE06-D3(BJ)": 2.0, "rev-vdW-DF2": 1.65, "RPBE": 1.24}, {"member": "at facing atoms of two dimer rows (Ge–I and Sn–H)", "note": "No saddle was found.", "r²SCAN+rVV10": 1.59, "HSE06-D3(BJ)": 1.64, "rev-vdW-DF2": 1.29, "RPBE": 0.85}], "agreement": {"margin": 0.03, "all methods but RPBE": {"on_each_member's_sign": {"agree": 2, "disagree": 0}, "on_each_pair's_order": {"agree": 1, "disagree": 0}}, "all methods": {"on_each_member's_sign": {"agree": 2, "disagree": 0}, "on_each_pair's_order": {"agree": 1, "disagree": 0}}, "HSE06-D3(BJ) against r²SCAN+rVV10": {"on_each_member's_sign": {"agree": 2, "disagree": 0}, "on_each_pair's_order": {"agree": 1, "disagree": 0}, "mean_difference": 0.04, "mean_absolute_difference_as_percent_of_the_mean_size": 2.2, "mean_absolute_difference_in_changes_between_members_as_percent_of_their_mean_size": 5.3}, "rev-vdW-DF2 against r²SCAN+rVV10": {"on_each_member's_sign": {"agree": 2, "disagree": 0}, "on_each_pair's_order": {"agree": 1, "disagree": 0}, "mean_difference": -0.31, "mean_absolute_difference_as_percent_of_the_mean_size": 17.4, "mean_absolute_difference_in_changes_between_members_as_percent_of_their_mean_size": 5.3}, "RPBE against r²SCAN+rVV10": {"on_each_member's_sign": {"agree": 2, "disagree": 0}, "on_each_pair's_order": {"agree": 1, "disagree": 0}, "mean_difference": -0.735, "mean_absolute_difference_as_percent_of_the_mean_size": 41.3, "mean_absolute_difference_in_changes_between_members_as_percent_of_their_mean_size": 2.6}}}, {"quantity": "the reaction energy, in eV", "methods_and_checks": ["Plane-wave PAW DFT on slabs in the DFT code, with no zero-point terms. A learned potential proposed the structures, r²SCAN+rVV10 converged them, and any other method is a single point on those. This sort of step missed our check against measurements. Against 6 measured barriers to the desorption of H₂ from Si, Ge and diamond, and of HCl and HBr from Ge, with zero-point terms added and the lowest of our mechanisms for each, r²SCAN+rVV10 was off by 0.33 eV on average (15% of their mean size), and too high in 4. On the same structures the error was 0.34 eV (15%) in HSE06-D3(BJ), 0.43 eV (19%) in rev-vdW-DF2, 0.49 eV (21%) in RPBE. Of 8 differences over 0.3 eV between those cases, r²SCAN+rVV10 had the right sign in 8, and was off by 0.63 eV (39%) on average. Most of the references rest on desorption peaks with an assumed prefactor, and are uncertain by about 15%. The largest misses, on diamond, are each for one mechanism. RPBE has no dispersion term, so can put a state that dispersion binds, as it does a large adsorbed molecule, far too high. The methods' agreement is therefore also counted without it."], "members": [{"member": "at facing atoms of two dimer rows (Ge–I and Ge–H)", "r²SCAN+rVV10": 1.97, "HSE06-D3(BJ)": 2.0, "rev-vdW-DF2": 1.65, "RPBE": 1.24}, {"member": "at facing atoms of two dimer rows (Ge–I and Sn–H)", "r²SCAN+rVV10": 1.59, "HSE06-D3(BJ)": 1.64, "rev-vdW-DF2": 1.29, "RPBE": 0.85}], "agreement": {"margin": 0.03, "all methods but RPBE": {"on_each_member's_sign": {"agree": 2, "disagree": 0}, "on_each_pair's_order": {"agree": 1, "disagree": 0}}, "all methods": {"on_each_member's_sign": {"agree": 2, "disagree": 0}, "on_each_pair's_order": {"agree": 1, "disagree": 0}}, "HSE06-D3(BJ) against r²SCAN+rVV10": {"on_each_member's_sign": {"agree": 2, "disagree": 0}, "on_each_pair's_order": {"agree": 1, "disagree": 0}, "mean_difference": 0.04, "mean_absolute_difference_as_percent_of_the_mean_size": 2.2, "mean_absolute_difference_in_changes_between_members_as_percent_of_their_mean_size": 5.3}, "rev-vdW-DF2 against r²SCAN+rVV10": {"on_each_member's_sign": {"agree": 2, "disagree": 0}, "on_each_pair's_order": {"agree": 1, "disagree": 0}, "mean_difference": -0.31, "mean_absolute_difference_as_percent_of_the_mean_size": 17.4, "mean_absolute_difference_in_changes_between_members_as_percent_of_their_mean_size": 5.3}, "RPBE against r²SCAN+rVV10": {"on_each_member's_sign": {"agree": 2, "disagree": 0}, "on_each_pair's_order": {"agree": 1, "disagree": 0}, "mean_difference": -0.735, "mean_absolute_difference_as_percent_of_the_mean_size": 41.3, "mean_absolute_difference_in_changes_between_members_as_percent_of_their_mean_size": 2.6}}}]}